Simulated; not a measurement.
{"formula": "CaYCuSi3", "space_group": "Fmmm", "property": "optical response and colour of a metal", "method": {"name": "r²SCAN", "program": "dft", "known_error": "In our tests on 21 metals, its reflectance near 633 nm missed the measured one by 4 percentage points in the median, but by 19 to 28 in copper, TiN and AuAl₂, and in an earlier test by 38 in VN."}, "notes": ["The spectrum is that of independent particles, without local fields or spin–orbit coupling. The free electrons' damping isn't calculated, but taken as 0.1 eV. The transitions between bands are smeared by 0.1 eV, and their lifetimes, which would smooth peaks and dips, are left out.", "A reflectance is a flat surface's at normal incidence, and the colour is that of its mirror reflection in daylight. They and ε are means over polarisations. The film is free-standing and has that mean ε, and the sunlight is AM1.5G. The sphere is far smaller than the wavelength, and a value for a range is a mean over photon energy. The dip is the lowest clear local minimum from 390 to 750 nm, and its place is only rough.", "The lowest plasmon is taken as the first energy at which ε₁ rises through zero with an ε₂ under 2, or under 5 if that zero is sharp. The strongest peak of energy loss can lie far higher. Over 8 eV ε₁ often grazes zero, so the plasmon can be many eV wide, and another zero could have counted. Its energy hasn't been tested against measurement."], "structure": {"cell": {"a": 8.02, "b": 8.388, "c": 13.817}, "sites": [["Ca", "8h", 0, 0.2462, 0], ["Y", "8f", 0.25, 0.25, 0.25], ["Cu", "8i", 0, 0, 0.3335], ["Si", "8i", 0, 0, 0.1704], ["Si", "16n", 0.2455, 0, 0.4142]], "relaxed_in": "r²SCAN", "starting_structure": "a calculated one from the Open Quantum Materials Database"}, "values": {"unscreened_plasma_energy_of_free_electrons_eV": 3.16, "least_unscreened_plasma_energy_over_polarisations_eV": 2.47, "polarisation_of_plasmon_and_onset": "along a", "lowest_plasmon_eV": 14.88, "interband_onset_eV": null, "reflectance_percent": {"450 nm": 40, "550 nm": 50, "633 nm": 45, "650 nm": 45}, "permittivity_at_633_nm": {"ε1": 11, "ε2": 17}, "dip_in_reflectance": {"wavelength_nm": 430, "reflectance_percent": 39}, "interband_ε2": {"0.5 eV": 26, "0.75 eV": 17, "1 eV": 13, "1.25 eV": 9.7, "1.5 eV": 14, "2 eV": 17, "3 eV": 12, "5 eV": 8.6}, "colour_CIELAB": {"L*": 75, "a*": -6, "b*": 8, "C*": 10}, "sunlight_absorbed_by_an_opaque_piece_percent": 54, "daylight_through_a_10_nm_film_percent": 23, "width_of_hyperbolic_range_eV": 0.0, "absorption_of_a_small_sphere_in_water_um2_per_um3": {"400 to 700 nm": 14, "700 to 1350 nm": 5.9}, "mean_interband_ε2_from_800_to_2500_nm": 15}, "ground_state": {"method": "r²SCAN", "program": "dft", "energy_above_hull_meV_per_atom": 17, "magnetic_order": "none"}, "notes_on_the_results": {"notes": ["The free electrons' plasma energy is 3.16 eV (3.8 along a, 2.5 along b and 3.1 along c). The plasmon is given for light polarised along a, where the crystal conducts best. That polarisation's ε₁ first rises through zero at 1.02 eV, but with an ε₂ of 13 that is too damped to count as a plasmon. The lowest zero that is sharp, or has little loss, is the plasmon at 14.88 eV.", "Up to 8 eV, the mean ε₂ of the transitions between bands has local peaks of 21 at 2.2 eV and 16 at 3.6 eV. For light polarised along a, the ε₂ of the transitions between bands is already over 1 at 0.3 eV, the lowest energy that is looked at, so no onset is given. A clear window, in which it stays under 1 just above the plasmon, is looked for only where the plasmon lies under 5 eV.", "At 633 nm, depending on the polarisation, it reflects 48% along a, 40% along b and 47% along c, a contrast of 9 points by the unrounded values.", "Between 0.5 and 5 eV, a small sphere of it in water absorbs with its most prominent peak at 1.08 eV, where its cross-section for each volume is 7.3 μm² per μm³ and ε is 1.6 + 11i for the polarisation that absorbs most. By 5 eV that cross-section has risen further, to 56. The sphere's plasmon needs ε₁ near −3.5 and a small ε₂.", "From 3.60 eV to 5.97 eV, ε₁ is negative for one polarisation and positive for another, and that is the widest of several such stretches. But to count as hyperbolic it has to be larger in size than ε₂ in both, and no such range is 0.05 eV wide. Within that stretch it comes nearest at 4.25 eV, where ε is −3.6 + 12i along a, 2.9 + 9.3i along b and −4.1 + 13i along c."]}, "run_times": {"this_property": ["r²SCAN single point with independent-particle optics (12 atoms, 256 k-points, 141 bands, k·p interpolation between the k-points): 88 s on 4 vCPUs (AMD EPYC)."]}}